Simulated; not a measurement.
{"material": "amorphous Ta₅₄Lu₃₅Al₁₁ oxide", "nominal_atomic_percent": {"Al": 3.62, "Lu": 11.51, "O": 67.11, "Ta": 17.76}, "how_its_cells_were_made": "The learned potential PET-MAD-S 1.6 cooled 6 melts of about 101 atoms (starting temperature 4200 to 4500 K) at 93 to 99 K/ps, with its pressure corrected to DFT's, to 45% of their starting temperature, and then to 300 K in a few ps. VASP, in r²SCAN+rVV10 without spin, then relaxed each glass's atoms and volume at 0 K. Springs kept the hot anions from pairing. So fast a quench leaves more disorder than a real glass has, and the composition may really crystallise or unmix.", "cell": "Number 4 of 6. One cell's values scatter about the glass's.", "atoms_in_the_cell": {"Al": 4, "Lu": 12, "O": 69, "Ta": 18}, "structure": {"method": "A learned potential's quench, last relaxed in r²SCAN+rVV10 by our DFT code.", "cubic_cell_side_angstrom": 11.17, "positions_angstrom": {"Al": [[5.98, 2.74, 10.53], [6.5, 1.76, 2.29], [7.73, 4.27, 0.92], [8.18, 3.77, 3.82]], "Lu": [[11.11, 3.03, 4.86], [8.86, 5.22, 9.7], [1.22, 10.11, 8.44], [7.05, 10.59, 10.93], [8.16, 2.35, 8.21], [3.14, 2.89, 3.35], [10.07, 0.55, 10.55], [5.65, 1.5, 5.29], [6.99, 7.0, 1.74], [5.35, 5.69, 9.79], [2.29, 0.93, 10.83], [6.03, 8.53, 4.76]], "O": [[9.11, 6.06, 4.12], [5.13, 6.92, 0.64], [7.47, 0.41, 1.83], [7.16, 3.55, 9.56], [0.4, 7.82, 0.15], [4.81, 7.61, 8.64], [2.9, 6.63, 3.82], [1.69, 0.25, 6.75], [7.17, 6.43, 8.65], [4.72, 3.74, 4.9], [9.29, 7.11, 6.77], [2.58, 11.0, 1.63], [2.85, 9.04, 6.71], [9.29, 9.28, 4.49], [8.96, 4.41, 7.73], [2.07, 9.88, 10.55], [1.8, 4.12, 4.48], [6.98, 2.51, 3.76], [3.53, 1.33, 4.88], [7.12, 11.04, 4.54], [7.06, 5.33, 5.67], [6.19, 1.73, 7.41], [2.11, 2.93, 9.84], [2.95, 5.6, 9.85], [0.41, 4.88, 8.98], [3.53, 4.84, 1.88], [4.55, 9.93, 4.19], [10.94, 5.1, 5.68], [0.59, 7.7, 5.24], [0.36, 0.9, 0.91], [5.52, 1.12, 10.22], [5.45, 6.95, 3.26], [1.18, 1.85, 3.47], [6.76, 2.83, 0.94], [4.77, 7.12, 5.98], [5.91, 9.97, 9.04], [2.81, 2.49, 1.14], [0.18, 2.63, 7.0], [0.41, 6.01, 2.97], [4.97, 4.87, 7.68], [0.63, 0.93, 9.3], [9.44, 4.57, 0.65], [2.49, 7.11, 0.68], [9.93, 2.71, 9.6], [2.46, 6.02, 6.47], [9.03, 9.99, 0.73], [3.32, 0.33, 8.9], [5.35, 10.07, 1.04], [0.43, 9.5, 2.05], [3.36, 8.71, 2.22], [8.17, 0.69, 9.6], [10.58, 9.74, 9.82], [7.88, 8.63, 10.0], [4.87, 1.23, 2.66], [1.1, 4.96, 0.34], [7.26, 8.87, 2.89], [1.73, 10.5, 4.1], [9.21, 7.19, 1.35], [7.59, 4.94, 2.54], [9.85, 3.73, 3.1], [7.06, 8.69, 6.71], [9.97, 0.35, 3.3], [10.14, 6.88, 9.73], [10.74, 9.68, 7.1], [4.66, 3.85, 10.64], [4.71, 10.98, 6.58], [7.14, 5.6, 11.14], [8.89, 3.41, 5.4], [1.78, 7.68, 8.74]], "Ta": [[5.07, 0.36, 8.39], [6.7, 8.21, 8.42], [10.22, 8.48, 5.87], [9.72, 8.46, 10.9], [9.08, 5.31, 6.1], [8.27, 10.45, 3.23], [3.88, 6.74, 2.08], [0.43, 2.92, 8.77], [1.44, 5.97, 4.73], [2.81, 4.09, 0.13], [3.22, 7.42, 7.46], [5.22, 5.23, 5.94], [1.1, 6.31, 10.12], [0.57, 0.23, 2.69], [9.88, 5.59, 2.41], [4.25, 10.53, 2.39], [2.88, 10.83, 5.56], [1.84, 8.93, 0.96]]}}, "density": {"method": "The volume that VASP's r²SCAN+rVV10 gave after the learned potential's quench.", "known_error": "It was 4% from the measured density (root mean square) in 45 oxide glasses and dense films.", "g_per_cm3": 7.83}, "thermal_conductivity": {"method": "Calculated by the harmonic theory of Allen and Feldman, in r²SCAN+rVV10 without spin, by our plane-wave PAW DFT code. That relaxed the cell's atoms again at its volume, to 0.003 eV/Å, and found its force constants by perturbation theory, at 500 eV and Γ. They were interpolated to 4×4×4 wavevectors, with the long-ranged forces of the Born charges. A mode's diffusivity sums its couplings to the others by the heat flux, and we gave that sum's delta function a Gaussian's standard deviation of 1.1 meV, which is four spacings of the lower half of the modes. The modes have Bose–Einstein statistics, and the structure is frozen at every temperature. Anharmonicity, the long free paths of sound waves, any electrons' heat and a film's interfaces are left out.", "known_error": "It usually reads low, and it failed its check on films. For about 55 bulk oxide glasses at room temperature, it gave a median 0.8 of the measured value, and 0.65 to 1.1 for eight in ten. About a quarter of those were measured as diffusivities, which we multiplied by our own heat capacities. For 19 oxide and nitride films the median was 0.8 too, but that range was 0.5 to 1.6, and it predicted the changes between one laboratory's films no better than assuming none. In–Zn and In–Ga–Zn oxides read 0.45 to 0.75, and no oxide of Hf or Zr could be checked. Other temperatures are nearly unchecked, and the cold values can be much lower still, as Si₃N₄'s was at 100 K.", "cautions": ["Some of these results are doubtful; see the notes after them."], "at_300_k_w_per_m_k": 0.687, "along_x_y_and_z_at_300_k_w_per_m_k": [0.708, 0.658, 0.696], "by_temperature_w_per_m_k": {"100 K": 0.362, "150 K": 0.483, "200 K": 0.573, "250 K": 0.639, "300 K": 0.687, "400 K": 0.751, "500 K": 0.787, "600 K": 0.81}, "notes_on_the_results": {"cautions": ["In this cell, some interpolated modes away from Γ are imaginary, and are left out."]}}, "dielectric_response": {"method": "Perturbation theory in r²SCAN+rVV10 by our DFT code, on a shifted 2×2×2 mesh, with the ions' part from the harmonic modes at Γ. One soft mode can dominate that part in a cell.", "known_error": "These weren't themselves checked against measurements. In 356 oxide cells both constants were a median 2% above those of a method in VASP, whose static constant erred by about 25% against measured oxides. That one was 1.6 to 1.8 times too high for five of nine films with much La or Zr, and only 0.4 to 0.6 of the four highest measured constants, those of Nb₂O₅, SrTa₂O₆, LaLuO₃ and a bismuth borate.", "electronic_dielectric_constant": 3.95, "static_dielectric_constant": 17.2, "mean_born_charges_e": {"Al": 2.82, "Lu": 3.92, "O": -2.32, "Ta": 5.67}}, "run_times": ["r²SCAN+rVV10 relaxation, perturbation theory with a field and Allen–Feldman sums in our DFT code (103 atoms): 919 s on 16 vCPUs (AMD EPYC)."]}